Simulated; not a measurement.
{"formula": "InSb4Te7", "space_group": "P-3m1", "property": "optical response and colour of a metal", "method": {"name": "r²SCAN+rVV10", "program": "dft", "known_error": "In our tests on 21 metals, its reflectance near 633 nm missed the measured one by 4 percentage points in the median, but by 19 to 28 in copper, TiN and AuAl₂, and in an earlier test by 38 in VN."}, "notes": ["The spectrum is that of independent particles, without local fields or spin–orbit coupling. The free electrons' damping isn't calculated, but taken as 0.1 eV. The transitions between bands are smeared by 0.1 eV, and their lifetimes, which would smooth peaks and dips, are left out.", "A reflectance is a flat surface's at normal incidence, and the colour is that of its mirror reflection in daylight. They and ε are means over polarisations. The film is free-standing and has that mean ε, and the sunlight is AM1.5G. The sphere is far smaller than the wavelength, and a value for a range is a mean over photon energy.", "Local fields would change ε most for light polarised perpendicular to its layers.", "The lowest plasmon is taken as the first energy at which ε₁ rises through zero with an ε₂ under 2, or under 5 if that zero is sharp. The strongest peak of energy loss can lie far higher. Over 8 eV ε₁ often grazes zero, so the plasmon can be many eV wide, and another zero could have counted. Its energy hasn't been tested against measurement."], "structure": {"cell": {"a": 4.285, "c": 24.292}, "sites": [["In", "1a", 0, 0, 0], ["Sb", "2d", "1/3", "2/3", 0.1569], ["Sb", "2d", "1/3", "2/3", 0.4185], ["Te", "1b", 0, 0, 0.5], ["Te", "2c", 0, 0, 0.2271], ["Te", "2d", "1/3", "2/3", 0.6515], ["Te", "2d", "1/3", "2/3", 0.925]], "relaxed_in": "r²SCAN+rVV10", "starting_structure": "a calculated one from the Alexandria database"}, "values": {"unscreened_plasma_energy_of_free_electrons_eV": 1.46, "least_unscreened_plasma_energy_over_polarisations_eV": 0.89, "polarisation_of_plasmon_and_onset": "across c", "lowest_plasmon_eV": 16.09, "interband_onset_eV": 0.33, "reflectance_percent": {"450 nm": 72, "550 nm": 67, "633 nm": 65, "650 nm": 65}, "permittivity_at_633_nm": {"ε1": 3.7, "ε2": 44}, "interband_ε2": {"0.5 eV": 12, "0.75 eV": 31, "1 eV": 43, "1.25 eV": 42, "1.5 eV": 45, "2 eV": 43, "3 eV": 17, "5 eV": 2.7}, "colour_CIELAB": {"L*": 86, "a*": -1, "b*": -4, "C*": 4}, "sunlight_absorbed_by_an_opaque_piece_percent": 35, "daylight_through_a_10_nm_film_percent": 9, "width_of_hyperbolic_range_eV": 0.0, "absorption_of_a_small_sphere_in_water_um2_per_um3": {"400 to 700 nm": 7.4, "700 to 1350 nm": 2.3}, "mean_interband_ε2_from_800_to_2500_nm": 36}, "ground_state": {"method": "r²SCAN+rVV10", "program": "dft", "energy_above_hull_meV_per_atom": 19, "magnetic_order": "none"}, "notes_on_the_results": {"notes": ["The free electrons' plasma energy is 1.46 eV (1.7 across c and 0.9 along c). The plasmon is given for light polarised across c, where the crystal conducts best. That polarisation's ε₁ first rises through zero at 0.22 eV, but with an ε₂ of 23 that is too damped to count as a plasmon. The lowest zero that is sharp, or has little loss, is the plasmon at 16.09 eV.", "Up to 8 eV, the mean ε₂ of the transitions between bands has local peaks of 47 at 1.8 eV and 5.9 at 7.2 eV. For light polarised across c, the ε₂ of the transitions between bands first reaches 1 at 0.33 eV. A clear window, in which it stays under 1 just above the plasmon, is looked for only where the plasmon lies under 5 eV.", "At 633 nm, by axis, ε is −3.2 + 42i across c and 17 + 48i along c. Depending on the polarisation, it reflects 66% across c and 63% along c, a contrast of 3 points.", "The absorption of a small sphere of it in water has no strong, clear peak between 0.5 and 5 eV, but rises to 190 μm² per μm³ by 5 eV. The sphere's plasmon needs ε₁ near −3.5 and a small ε₂.", "From 6.16 eV to 6.68 eV, ε₁ is negative for one polarisation and positive for another, and that is the widest of several such stretches. But to count as hyperbolic it has to be larger in size than ε₂ in both, and no such range is 0.05 eV wide. Within that stretch it comes nearest at 6.36 eV, where ε is −0.69 + 3.7i across c and 0.21 + 3.1i along c."]}, "run_times": {"this_property": ["r²SCAN+rVV10 single point with independent-particle optics (12 atoms, 200 k-points, 104 empty bands): 19 min on 16 vCPUs (AMD EPYC)."]}}